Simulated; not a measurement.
{"formula": "Ni3Ir3Ga2", "space_group": "Pmmm", "property": "orbital make-up of the electronic states", "method": {"name": "r²SCAN, with Löwdin's projections of the states", "program": "our DFT code", "known_error": "In our tests on 61 crystals, our DFT code and VASP agreed within 0.05 eV on a centre and 1 point on a share nine times in ten, but another choice of orbitals often changes a share by 10 to 60% of itself, and typically moves a centre by 0.1 eV, or by 0.3 for an early metal's d and 0.7 for a metal's p."}, "notes": ["Our DFT code projects the states on free atoms' orbitals, made orthogonal by Löwdin's method, and our own script averages over energy, so counts and shares are approximate.", "A shell's centre is the mean energy of the middle 80% of its filled states, over all its element's atoms, and its marks are the means around their 10% and 90% points. Its count includes its share of the bonds, so a formally empty shell has one too.", "Energies are from the Fermi level, and states are counted down to −12 eV, or −17 for Ga 4s and Ga 4p. A shell may have gaps between its marks, so its centre is a mean and needn't be a level. Weight in a distant band can pull a mark far out, and the centre too.", "Densities of states are of both spins, and are converged to about 5%, except beside narrow peaks and in dips. Those at the Fermi level are averaged over about 0.1 eV, so beside a steep edge they take in its tail.", "The rest of the states lies in shells that aren't named, such as most elements' outer s, or in no orbital, as between the atoms. Most metals' empty p shells aren't projected on, so their neighbours' counts and shares take in part of that weight.", "These states are calculated without spin–orbit coupling, which would split Ir 5d.", "The remaining notes are on the crystal's structure and ground state.", "r²SCAN can give a metal moments that are too large, or that the real one lacks, and can choose the wrong order."], "caution": "The crystal's structure or ground state is in some doubt; see the notes after the results.", "values": {"filled_shells": {"Ni 3d": {"electrons_per_atom": 8.8, "centre_eV": -1.95, "lower_mark_eV": -4.2, "upper_mark_eV": -0.6}, "Ir 5d": {"electrons_per_atom": 8.1, "centre_eV": -3.26, "lower_mark_eV": -5.8, "upper_mark_eV": -0.9}, "Ga 4s": {"electrons_per_atom": 1.1, "centre_eV": -8.12, "lower_mark_eV": -10.5, "upper_mark_eV": -3.2}, "Ga 4p": {"electrons_per_atom": 2.4, "centre_eV": -4.87, "lower_mark_eV": -8.3, "upper_mark_eV": -1.8}}, "states_at_the_fermi_level_per_eV_per_atom": 0.57, "mean_states_per_eV_per_atom_in_ranges_from_the_fermi_level": {"−1.5 to 0 eV": 1.41, "−0.3 to 0 eV": 0.85, "0 to 0.3 eV": 0.51, "0 to 1.5 eV": 0.5}, "shares_at_the_fermi_level_percent": {"Ni 3d": 52, "Ir 5d": 39, "Ga 4p": 3, "Ga 4s": 1, "the rest": 5}, "states_at_the_fermi_level_per_eV_per_atom_of_its_element": {"Ni 3d": 0.78, "Ir 5d": 0.59, "Ga 4s": 0.02, "Ga 4p": 0.074}}, "structure": {"cell": {"a": 4.164, "b": 4.177, "c": 5.855}, "sites": [["Ni", "1a", 0, 0, 0], ["Ni", "2s", 0.5, 0, 0.2407], ["Ir", "1c", 0, 0, 0.5], ["Ir", "1f", 0.5, 0.5, 0], ["Ir", "1h", 0.5, 0.5, 0.5], ["Ga", "2r", 0, 0.5, 0.2444]], "relaxed_in": "r²SCAN", "starting_structure": "a calculated one from the Alexandria database"}, "ground_state": {"method": "r²SCAN", "program": "our DFT code", "energy_above_hull_meV_per_atom": 48, "magnetic_order": "antiferromagnetic", "kind_of_order_is_decided_in_this_method": false}, "notes_on_the_results": {"notes": ["Within 1.5 eV of the Fermi level the density of states, per eV and atom and averaged over about 0.1 eV, is highest (2.08) at the lower end of that range. Within 1.5 eV of the Fermi level it is lowest (0.38) at +1.00 eV.", "The remaining notes are on the crystal's structure and ground state.", "The magnetic order is undecided, since the lowest states are too close to rank with confidence."]}, "run_times": {"this_property": ["Our DFT code, r²SCAN single point with density of states (16 atoms, 270 k-points, 1,408-point k-mesh for the density of states, spin-polarised): 71 s on 16 vCPUs (AMD EPYC)."]}}